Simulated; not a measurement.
{"formula": "Tl6MnCl8", "space_group": "Fm-3m", "property": "relaxed structure and formation energy", "method": {"name": "r²SCAN+U+rVV10 (U = 1.7 eV on Mn)", "program": "our DFT code", "known_error": "On oxides and halides with a U in our tests, it missed measured formation enthalpies by 0.03 eV per atom and volumes by 2% on average. Its competing phases and elements may have used any of our builds. Put on one zero, their energies agreed within 0.13 meV per atom in nine of ten, but about one magnetic run in fifty ended in another state."}, "notes": ["A learned potential took the relaxation's first steps, and DFT finished it. No distortion of lower symmetry was looked for, except any that an order of spins or orbitals brings, so the crystal may be unstable against one.", "The values with spin–orbit coupling rest on a further run, with no atom moved and the spins started along c. All the others leave it out. In our tests on six compounds, our DFT code and VASP differed by 0.01 eV per atom on average in the coupling's effect on the formation energy.", "The hull is built from a list of measured and predicted phases of these elements, in the same method. Most of those were relaxed by a learned potential and then loosely by DFT, which in a few left the potential's cell as it was.", "The energies of the metals with a U, and of O₂, F₂ and Cl₂, each have a shift that is fitted to measured formation enthalpies.", "A label such as Cl1 counts that element's sites, in the structure's order.", "The formation energy is relative to hcp Tl, Mn's fitted energy and Cl₂'s fitted energy.", "Our list of phases has no other structure of this formula, so none was compared.", "In our tests on five chlorides and bromides, the gap in r²SCAN with a U was up to 1.5 eV too narrow.", "With spin–orbit coupling a gap in r²SCAN+U+rVV10 is usually too narrow, so it needn't be nearer the real one than the gap without.", "r²SCAN+U+rVV10 can choose the wrong magnetic order, or give one to a crystal that really has none."], "caution": "Some of these results are doubtful; see the notes after them.", "values": {"formation_energy_eV_per_atom": -1.21, "energy_above_hull_meV_per_atom": 55, "band_gap_eV": 2.71, "gap_is_direct": true, "least_direct_gap_eV": 2.71, "density_g_per_cm3": 5.25, "volume_Å3_per_atom": 32.99, "magnetic_order": "ferromagnetic", "kind_of_order_is_decided_in_this_method": false, "net_moment_μB_per_formula_unit": 5.0, "formation_energy_with_spin_orbit_eV_per_atom": -1.139, "band_gap_with_spin_orbit_eV": 2.5, "dimensions_of_bonding": 3, "is_polar": false, "nearest_neighbours_Å": {"Mn–Cl": 2.58, "Tl–Cl": 3.14}, "neighbours": {"Tl": "6 Cl (2 at 3.14 and 4 at 3.19 Å) [TlCl₆ octahedron, angles 70 to 110°]", "Mn": "6 Cl at 2.58 Å [MnCl₆ octahedron]", "Cl1": "6 Tl at 3.14 Å", "Cl2": "1 Mn at 2.58 Å and 4 Tl at 3.19 Å"}, "lowest_mixture_of_other_formulas": [{"formula": "TlCl", "space_group": "Pm-3m", "share_of_atoms": 0.667, "formation_energy_eV_per_atom": -1.158, "structure_is_from": "the Materials Project"}, {"formula": "TlMnCl3", "space_group": "Pnma", "share_of_atoms": 0.333, "formation_energy_eV_per_atom": -1.48, "structure_is_from": "the Materials Project"}], "energy_above_that_mixture_meV_per_atom": 55}, "structure": {"cell": {"a": 12.555}, "sites": [["Tl", "24d", 0, 0.25, 0.25], ["Mn", "4a", 0, 0, 0], ["Cl", "8c", 0.25, 0.25, 0.25], ["Cl", "24e", 0.2053, 0, 0]], "relaxed_in": "r²SCAN+U+rVV10 (U = 1.7 eV on Mn)", "before_relaxation": {"source": "a calculated one, made by putting other elements into a structure from the Materials Project or the Crystallography Open Database and relaxing it with the learned potential PET-OMat", "space_group": "Fm-3m", "cell": {"a": 12.816}, "sites": [["Tl", "24d", 0, 0.25, 0.25], ["Mn", "4a", 0, 0, 0], ["Cl", "8c", 0.25, 0.25, 0.25], ["Cl", "24e", 0.2021, 0, 0]]}}, "notes_on_the_results": {"notes": ["Another state ties with parallel spins, which are shown by convention.", "Through its 6 Cl, Tl shares edges with 8 Tl and 2 Mn, and corners with 6 Tl (Tl–Cl–Tl 160 to 180°). Through its 6 Cl, Mn shares edges with 12 Tl.", "The magnetic order is undecided, since the lowest states are too close to rank with confidence. The spins lie 8.9 Å or more apart and hardly couple, so they would be paramagnetic at all but the lowest temperatures.", "The gap depends on the order: in r²SCAN+U+rVV10 and on the same k-points, another state, with opposed spins and no net moment, has a gap that is 0.07 eV wider.", "Occupations of the d shells' natural orbitals, out of 1 for each spin, with U = 1.7 eV on Mn: Mn, majority 1.00 × 3, 0.99 × 2 and minority 0.09 × 2, 0.02 × 3.", "The band gap is direct, at Γ. Both edges of the gap belong to the majority spin."]}, "run_times": {"relaxation_and_ground_state": ["The learned potential PET-OMat, first guess at the structure, which DFT may not use (15 atoms): 6 s on 4 vCPUs (Intel Xeon).", "Our DFT code, r²SCAN+U+rVV10 single point, 4 runs (spin-polarised): from 13 s (15 atoms, 16 k-points, light settings) to 32 s (30 atoms, 8 k-points, light settings) on 4 vCPUs (Intel Xeon), summing to 79 s.", "Our DFT code, r²SCAN+U+rVV10 single point (30 atoms, 16 k-points, spin-polarised, light settings): 7 s on 16 vCPUs (Intel Xeon).", "Our DFT code, r²SCAN+U+rVV10 relaxation, 4 runs (spin-polarised): from 8 s (15 atoms, 108 k-points, 2 steps) to 21 s (30 atoms, 54 k-points, 2 steps) on 16 vCPUs, summing to 49 s.", "Our DFT code, r²SCAN+U+rVV10 single point with band energies, 2 runs (15 atoms, 108 k-points, spin-polarised): 6 s (bands at 2 k-points) and 9 s (bands at 22 k-points) on 16 vCPUs (AMD EPYC).", "Our DFT code, r²SCAN+U+rVV10 single point with band energies (15 atoms, 16 k-points, bands at 7 k-points, spin-polarised): 24 s on 4 vCPUs (Intel Xeon).", "Our DFT code, r²SCAN+U+rVV10+SOC single point with band energies, 2 runs (15 atoms, 16 k-points): 14 s (bands at 7 k-points) and 17 s (with a search for the band edges over many further k-points) on 16 vCPUs (AMD EPYC).", "Together these used 34 vCPU-minutes."]}}